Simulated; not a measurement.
{"formula": "Co3Al3Si4", "space_group": "Im-3m", "property": "vacancy", "of": {"defect": "Al vacancy", "charge": 0}, "method": {"name": "r²SCAN supercell, relaxed in a fixed cell", "program": "dft", "known_error": "In 25 pure metals the vacancy's energy was 0.3 eV from the measured one on average and up to 1.1 eV off; no alloy or metallic compound was checked, and of magnetic compounds only two oxides, whose O vacancies were 0.3 and 0.9 eV too high."}, "notes": ["It is in a supercell of 80 atoms that repeats every 11.4 Å.", "In the compound the chemical potential of Al is at most its element's, and wherever it is lower, the vacancy costs less by as much.", "The remaining notes are on the crystal's structure and ground state.", "r²SCAN puts the magnetic metals Cr, Fe and Co too low in energy beside many of their compounds, so one that has been made can seem unstable, most of all where that element is among its competing phases."], "caution": "Some of these results are doubtful; see the notes after them.", "values": {"formation_energy_with_its_atom_put_in_its_element_eV": 2.31, "the_same_with_no_atom_moved_eV": 2.58, "element_as": "fcc Al (space group Fm-3m)", "change_of_net_moment_muB": 0.0}, "structure": {"cell": {"a": 8.037}, "sites": [["Co", "12e", 0.3349, 0, 0], ["Al", "12d", 0.25, 0, 0.5], ["Si", "16f", 0.1608, 0.1608, 0.1608]], "relaxed_in": "r²SCAN", "starting_structure": "a calculated one from the Materials Project"}, "ground_state": {"method": "r²SCAN", "program": "dft", "energy_above_hull_meV_per_atom": 41, "magnetic_order": "none"}, "notes_on_the_results": {"notes": ["The energy with no atom moved is rough, since it adds the gain by relaxing as found on the relaxation's coarser k-points.", "Relaxing moves the nearest atoms: 4 Co by 0.04 Å outwards; 4 Al by 0.19 Å inwards.", "The final run's finer k-points lowered the vacancy's energy by 0.18 eV, which is included. A learned potential (PET-OMat) gave DFT its first guess, and found no other low minimum by pushing the atoms around this vacancy."]}, "run_times": {"this_property": ["The learned potential PET-OMat, relaxations of a supercell with a vacancy (79 atoms, 1 defect position): 26 s on 16 vCPUs (AMD EPYC).", "r²SCAN relaxation in a fixed cell, 2 runs (16 k-points, 5 steps): 45 s (80 atoms) and 83 s (79 atoms) on 4 vCPUs.", "r²SCAN single point, 6 runs: from 8 s (20 atoms, 4×4×4 k-mesh) to 4.0 min (79 atoms, 5×5×5 k-mesh) on 4 vCPUs, summing to 8.0 min.", "Together these used 48 vCPU-minutes.", "Its runs, timed or not, include those on the perfect crystal, but not any shared ones behind its element's energy."]}}